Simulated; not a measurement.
{"formula": "C14H8ClCuN5O4", "space_group": "Cc", "property": "orbital make-up of the electronic states", "method": {"name": "r²SCAN+rVV10, with Löwdin's projections of the states", "program": "our DFT code", "known_error": "In our tests on 61 crystals, our DFT code and VASP agreed within 0.05 eV on a centre and 1 point on a share nine times in ten, but another choice of orbitals often changes a share by 10 to 60% of itself, and typically moves a centre by 0.1 eV, or by 0.3 for an early metal's d and 0.7 for a metal's p."}, "notes": ["Our DFT code projects the states on free atoms' orbitals, made orthogonal by Löwdin's method, and our own script averages over energy, so counts and shares are approximate.", "A shell's centre is the mean energy of the middle 80% of its filled states, over all its element's atoms, and its marks are the means around their 10% and 90% points. Its count includes its share of the bonds, so a formally empty shell has one too.", "Energies are from the valence-band top, and states are counted down to −12 eV. A shell may have gaps between its marks, so its centre is a mean and needn't be a level. Weight in a distant band can pull a mark far out, and the centre too.", "The shares of the highest filled and the lowest empty state are means over any states that are degenerate with them. Those within 0.3 eV can differ, since a flatter band nearby can outweigh that state.", "The rest of the states lies in shells that aren't named, such as most elements' outer s, or in no orbital, as between the atoms. Most metals' empty p shells aren't projected on, so their neighbours' counts and shares take in part of that weight.", "The remaining notes are on the crystal's structure and ground state.", "Without a U, the gap in r²SCAN+rVV10 of a compound with moments on an open d shell can be several times too narrow.", "r²SCAN+rVV10 can choose the wrong magnetic order, or give one to a crystal that really has none."], "caution": "Some of these results are doubtful; see the notes after them.", "structure": {"cell": {"a": 13.656, "b": 9.628, "c": 12.647, "beta": 121.57}, "sites": [["Cu", "4a", -0.0008, 0.2613, 0.0034], ["C", "4a", 0.0249, 0.2635, 0.4161], ["C", "4a", 0.0657, 0.4982, 0.8966], ["C", "4a", 0.0765, 0.3599, 0.3802], ["C", "4a", 0.0742, 0.0337, 0.2046], ["C", "4a", 0.0871, 0.1141, 0.8539], ["C", "4a", 0.2915, -0.0215, 0.6396], ["C", "4a", 0.2871, 0.1212, 0.6447], ["C", "4a", 0.3486, 0.0831, 0.0856], ["C", "4a", 0.3544, 0.2291, 0.07], ["C", "4a", 0.3435, 0.203, 0.6008], ["C", "4a", 0.4008, 0.0069, 0.5421], ["C", "4a", 0.4091, 0.2808, 0.0143], ["C", "4a", 0.4581, 0.0469, 0.9844], ["C", "4a", 0.4636, 0.1911, 0.9708], ["O", "4a", 0.1842, 0.4296, 0.7379], ["O", "4a", 0.1987, 0.3403, 0.1799], ["O", "4a", 0.3441, 0.5056, 0.2237], ["O", "4a", 0.3235, 0.4148, 0.3856], ["N", "4a", 0.0069, 0.4533, 0.9464], ["N", "4a", 0.0367, 0.1093, 0.1203], ["N", "4a", 0.0626, 0.1783, 0.9146], ["N", "4a", 0.1285, 0.0491, 0.7974], ["N", "4a", 0.4, 0.1465, 0.5526], ["H", "4a", 0.0304, 0.153, 0.4031], ["H", "4a", 0.1051, 0.4205, 0.8687], ["H", "4a", 0.1251, 0.3286, 0.3387], ["H", "4a", 0.243, 0.173, 0.6843], ["H", "4a", 0.251, 0.088, 0.175], ["H", "4a", 0.3129, 0.298, 0.1023], ["H", "4a", 0.3442, 0.3151, 0.6068], ["H", "4a", 0.4109, 0.3917, 0.0009], ["Cl", "4a", 0.2627, 0.459, 0.2566]], "relaxed_in": "r²SCAN+rVV10", "starting_structure": "a measured one from the Crystallography Open Database"}, "values": {"filled_shells": {"Cu 3d": {"electrons_per_atom": 9.2, "centre_eV": -2.0, "lower_mark_eV": -4.7, "upper_mark_eV": -0.5}, "C 2p": {"electrons_per_atom": 2.7, "centre_eV": -4.83, "lower_mark_eV": -9.9, "upper_mark_eV": -1.2}, "O 2p": {"electrons_per_atom": 4.7, "centre_eV": -3.07, "lower_mark_eV": -7.8, "upper_mark_eV": -0.6}, "N 2p": {"electrons_per_atom": 3.7, "centre_eV": -4.16, "lower_mark_eV": -9.3, "upper_mark_eV": -0.5}, "H 1s": {"electrons_per_atom": 0.7, "centre_eV": -5.69, "lower_mark_eV": -10.0, "upper_mark_eV": -2.9}, "Cl 3p": {"electrons_per_atom": 1.4, "centre_eV": -7.62, "lower_mark_eV": -7.8, "upper_mark_eV": -5.7}}, "shares_within_0.3_eV_of_the_valence_band_top_percent": {"C 2p": 42, "N 2p": 33, "Cu 3d": 13, "O 2p": 6, "H 1s": 1, "the rest": 5}, "shares_within_0.3_eV_of_the_conduction_band_bottom_percent": {"Cu 3d": 59, "N 2p": 21, "C 2p": 4, "H 1s": 1, "the rest": 14}, "shares_of_the_highest_filled_state_percent": {"C 2p": 34, "N 2p": 31, "Cu 3d": 20, "O 2p": 4, "H 1s": 2, "the rest": 10}, "shares_of_the_lowest_empty_state_percent": {"Cu 3d": 59, "N 2p": 21, "C 2p": 4, "H 1s": 1, "the rest": 15}, "other_spins_edge_below_the_valence_band_top_eV": 0.01, "other_spins_edge_above_the_conduction_band_bottom_eV": 1.05, "top_and_bottom_have_opposite_spins": true}, "ground_state": {"method": "r²SCAN+rVV10", "program": "our DFT code", "energy_above_hull_meV_per_atom": 501, "magnetic_order": "ferromagnetic", "kind_of_order_is_decided_in_this_method": false}, "notes_on_the_results": {"notes": ["What a shell has below the lowest energy that is counted, as in the 2s bands of N, O and F, is left out, so its count can be short. That limit may run through a band here, so the marks and centres of H 1s may depend on it.", "The remaining notes are on the crystal's structure and ground state.", "Its volume ends 6% smaller than in the measured structure from which it began. The calculation leaves out thermal and zero-point expansion.", "The magnetic order is undecided, since the lowest states are too close to rank with confidence."]}, "run_times": {"this_property": ["Our DFT code, r²SCAN+rVV10 single point with density of states (66 atoms, 4×4×4 k-mesh, 8×8×8 k-mesh for the density of states, spin-polarised): 14 min on 16 vCPUs (AMD EPYC)."]}}